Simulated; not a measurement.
{"formula": "LiZnN", "space_group": "F-43m", "property": "the gap and the moments in a hybrid functional", "method": {"name": "a hybrid functional, starting from the crystal as relaxed in r²SCAN", "program": "dft", "settings": {"hybrid": "B3LYP"}, "run_in": "B3LYP", "as_run": ["The DFT code calculated the crystal as relaxed in r²SCAN, with no atom moved, in B3LYP, which has 20% exact exchange at every range, with parameters fitted to molecules."], "in_general": "Bands and any moments are made self-consistent in the hybrid from the ground state's magnetic order, with atoms held and without spin–orbit coupling. The less a crystal screens, the more exact exchange it needs. In our tests against 125 nonmagnetic solids' measured gaps, HSE06 was mostly nearer where PBE0 gave under 5 eV, which averaged 0.5 too wide. PBE0 was nearer above. Beyond 6.5 eV both fell short. The DFT code gives the levels and the moments, and our own scripts find the band edges among them."}, "notes": ["The DFT code calculated the crystal as relaxed in r²SCAN, with no atom moved, in B3LYP, which has 20% exact exchange at every range, with parameters fitted to molecules."], "values": {"band_gap_by_B3LYP_in_eV": 2.33}, "structure": {"cell": {"a": 4.863}, "sites": [["Li", "4a", 0, 0, 0], ["Zn", "4b", 0.5, 0.5, 0.5], ["N", "4c", 0.25, 0.25, 0.25]], "relaxed_in": "r²SCAN", "starting_structure": "a measured one from the Crystallography Open Database"}, "notes_on_the_results": {"notes": ["Band gap (B3LYP): 2.33 eV, direct, at Γ. r²SCAN's own gap is 1.05 eV, and direct."]}, "run_times": {"this_calculation": ["B3LYP single point (3 atoms, 8×8×8 k-mesh): 9 s on 16 vCPUs (AMD EPYC)."]}}